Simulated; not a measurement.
{"formula": "SmTeI", "space_group": "Pmmn", "property": "effective masses", "method": {"name": "r²SCAN+rVV10 without spin–orbit coupling or phonons, as the bare bands' conductivity masses, averaged over each edge's carriers at 300 K", "program": "Our DFT code and BoltzTraP2 26.3.1", "known_error": "We have no test with 4f electrons in the core, and in our tests against HSE06 with spin–orbit coupling, r²SCAN's mean masses were 8% off for the electrons of 12 semiconductors and 13% off for the holes of nine, which were mostly too light."}, "notes": ["The layers lie in the ab plane.", "A carrier's mass is the harmonic mean over directions.", "The distance to the next band is the least at one k-point, among the states within 0.1 eV of the edge.", "Spin–orbit coupling on its heavy atoms can change the masses markedly.", "Real 4f levels, which are left out, can lie within the gap, and then take the place of a band edge.", "Coordinates of k are in the reciprocal axes of the conventional cell.", "The remaining notes are on the crystal's structure and ground state.", "Sm is calculated as trivalent, with its 4f electrons held in the core, so their moment and levels are left out. Its PAW file is pslibrary's, regenerated with an added f projector that was set by agreement with VASP.", "Sm's empty 4f level may really lie below the conduction band, and narrow the gap.", "The gap in r²SCAN+rVV10 is typically 20 to 30% too narrow, by our tests.", "With spin–orbit coupling a gap in r²SCAN+rVV10 is usually too narrow, so it needn't be nearer the real one than the gap without.", "The ground state's values with spin–orbit coupling are our DFT code's without it, plus the changes that VASP finds in r²SCAN, since our DFT code can't add it with our PAW files that hold 4f electrons in the core."], "caution": "The crystal's structure or ground state is in some doubt; see the notes after the results.", "structure": {"origin_choice": 2, "cell": {"a": 4.417, "b": 6.194, "c": 8.697}, "sites": [["Sm", "2a", 0.25, 0.25, 0.1378], ["Te", "2b", 0.25, 0.75, 0.1175], ["I", "2b", 0.25, 0.75, 0.6141]], "relaxed_in": "r²SCAN+rVV10", "starting_structure": "a calculated one from the Alexandria database"}, "values": {"electron_mass_mₑ": 0.8, "electron_masses_by_direction_mₑ": {"along a": 0.64, "along b": 0.77, "along c": 1.1}, "electron_mass_within_layers_mₑ": 0.7, "electron_density_of_states_mass_mₑ": 1.7, "effective_density_of_conduction_states_at_300_K_per_cm3": 5.4e+19, "conduction_bottom_at": "near k = (0.48, 0, 0)", "distance_to_the_next_conduction_band_eV": 0.0, "hole_mass_mₑ": 0.59, "hole_masses_by_direction_mₑ": {"along a": 0.3, "along b": 0.59, "along c": 22}, "hole_mass_within_layers_mₑ": 0.4, "hole_density_of_states_mass_mₑ": 1.2, "effective_density_of_valence_states_at_300_K_per_cm3": 3.4e+19, "valence_top_at": "Γ", "distance_to_the_next_valence_band_eV": 0.04}, "ground_state": {"method": "r²SCAN+rVV10", "program": "our DFT code", "energy_above_hull_meV_per_atom": 25, "magnetic_order_without_4f_moments": "none"}, "notes_on_the_results": {"notes": ["The remaining notes are on the crystal's structure and ground state.", "Learned potentials relaxed some other structures of this formula and put them higher, and DFT didn't calculate them, so one may still be lower.", "The ground state's band edges weren't searched for again with spin–orbit coupling, so its gap with that may be too wide."]}, "run_times": {"this_property": ["Our DFT code, r²SCAN+rVV10 single point with band energies (6 atoms, 54 k-points, bands at 48 k-points): 16 s on 4 vCPUs (Intel Xeon).", "Our DFT code, r²SCAN+rVV10 single point with band energies, 5 runs (6 atoms, 54 k-points): from 7 s (bands at 208 k-points) to 12 s (bands at 320 k-points) on 16 vCPUs (Intel Xeon), summing to 43 s.", "BoltzTraP2, band interpolation and Boltzmann transport (6 atoms, 5 bands, 721 irreducible k-points): 18 s on 4 vCPUs (AMD EPYC).", "Together these used 14 vCPU-minutes."]}}